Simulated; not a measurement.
{"formula": "Ba2Pd3In", "space_group": "R-3m", "property": "orbital make-up of the electronic states", "method": {"name": "r²SCAN, with Löwdin's projections of the states", "program": "our DFT code", "known_error": "In our tests on 61 crystals, our DFT code and VASP agreed within 0.05 eV on a centre and 1 point on a share nine times in ten, but another choice of orbitals often changes a share by 10 to 60% of itself, and typically moves a centre by 0.1 eV, or by 0.3 for an early metal's d and 0.7 for a metal's p."}, "notes": ["Our DFT code projects the states on free atoms' orbitals, made orthogonal by Löwdin's method, and our own script averages over energy, so counts and shares are approximate.", "A shell's centre is the mean energy of the middle 80% of its filled states, over all its element's atoms, and its marks are the means around their 10% and 90% points. Its count includes its share of the bonds, so a formally empty shell has one too.", "Energies are from the Fermi level, and states are counted down to −12 eV, or −17 for Ba 5p, In 5s and In 5p. A shell may have gaps between its marks, so its centre is a mean and needn't be a level. Weight in a distant band can pull a mark far out, and the centre too.", "Densities of states are of both spins, and are converged to about 5%, except beside narrow peaks and in dips. Those at the Fermi level are averaged over about 0.1 eV, so beside a steep edge they take in its tail.", "The rest of the states lies in shells that aren't named, such as most elements' outer s, or in no orbital, as between the atoms. Most metals' empty p shells aren't projected on, so their neighbours' counts and shares take in part of that weight.", "The empty d shell of Ba is projected on for the shares, and not for the counts.", "The d shell of Ba is wide enough to take in part of the neighbours' states, so its weight at the Fermi level can be too high.", "These states are calculated without spin–orbit coupling, which would split Ba 5p and In 5p."], "values": {"filled_shells": {"Ba 5p": {"electrons_per_atom": 5.9, "centre_eV": -14.05, "lower_mark_eV": -14.8, "upper_mark_eV": -13.1}, "Pd 4d": {"electrons_per_atom": 9.5, "centre_eV": -2.95, "lower_mark_eV": -3.8, "upper_mark_eV": -2.1}, "In 5s": {"electrons_per_atom": 1.3, "centre_eV": -6.01, "lower_mark_eV": -7.0, "upper_mark_eV": -2.0}, "In 5p": {"electrons_per_atom": 2.7, "centre_eV": -2.26, "lower_mark_eV": -5.8, "upper_mark_eV": -0.3}}, "states_at_the_fermi_level_per_eV_per_atom": 0.64, "mean_states_per_eV_per_atom_in_ranges_from_the_fermi_level": {"−1.5 to 0 eV": 0.37, "−0.3 to 0 eV": 0.47, "0 to 0.3 eV": 0.71, "0 to 1.5 eV": 0.62}, "shares_at_the_fermi_level_percent": {"Ba 5d": 37, "In 5p": 22, "Pd 4d": 21, "In 5s": 2, "the rest": 18}, "states_at_the_fermi_level_per_eV_per_atom_of_its_element": {"Ba 5d": 0.7, "Pd 4d": 0.27, "In 5s": 0.079, "In 5p": 0.84}}, "structure": {"cell": {"a": 6.078, "c": 13.321}, "sites": [["Ba", "6c", 0, 0, 0.3718], ["Pd", "9d", 0.5, 0, 0.5], ["In", "3a", 0, 0, 0]], "relaxed_in": "r²SCAN", "starting_structure": "a calculated one from the Alexandria database"}, "ground_state": {"method": "r²SCAN", "program": "our DFT code", "energy_above_hull_meV_per_atom": 75, "magnetic_order": "none"}, "notes_on_the_results": {"notes": ["Within 1.5 eV of the Fermi level the density of states, per eV and atom and averaged over about 0.1 eV, is highest (0.80) at +0.30 eV. Within 1.5 eV of the Fermi level it is lowest (0.26) at −0.40 eV."]}, "run_times": {"this_property": ["Our DFT code, r²SCAN single point with density of states, 2 runs (6 atoms, 7×7×7 k-mesh, 14×14×14 k-mesh for the density of states): 13 to 15 s each on 16 vCPUs (AMD EPYC).", "Of these, the runs added for the analysis of the shells (methods run: r²SCAN) used 4.0 vCPU-minutes.", "Of these, the runs added for the analysis of the Fermi level (methods run: r²SCAN) used 3.5 vCPU-minutes.", "A calculation may also rest on runs that weren't added for it."]}}